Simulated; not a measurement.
{"formula": "Na2PuSnTe4", "space_group": "P2/m", "property": "magnetic ground state among collinear orders", "method": {"name": "r²SCAN+rVV10", "program": "dft", "known_error": "On compounds of Ce, Yb and the actinides in our tests, it told rightly whether a magnet has a net moment or is an antiferromagnet in 29 of 41, and gave moments to 30 of 43 that have no magnetic order."}, "notes": ["The moments are spins alone, and a site's is that within a sphere whose radius is about 0.4 of its atom's shortest bond.", "A label such as Te1 counts that element's sites, in the structure's order.", "The values with spin–orbit coupling rest on a further run, with no atom moved and the spins started along c. All the others leave it out. A small change in an actinide's spin doesn't show that the coupling matters little.", "A partly filled 5f shell has several states in r²SCAN, and a calculation can end in one that is up to 0.1 eV per atom above the lowest, with another gap and another ranking of the magnetic orders. In our tests, r²SCAN's volumes for metals with moments on plutonium ran from 6% too small to 10% too large.", "The moments on plutonium are the spins alone, without the orbital moment, which opposes the spin and is usually as large or larger. The real moments on plutonium, and their order, may be quite different, and in many such metals they vanish. With five 5f electrons plutonium's real moment is about 1 μB at most, and with six it is zero, so a larger spin here doesn't mean a larger real moment.", "DFT can miss strong correlation in the 5f bands of plutonium, so the real states at the Fermi level may be quite different.", "r²SCAN+rVV10 can give a metal moments that are too large, or that the real one lacks, and can choose the wrong order."], "caution": "Some of these results are doubtful; see the notes after them.", "values": {"magnetic_order": "ferrimagnetic", "kind_of_order_is_decided_in_this_method": false, "net_moment_μB_per_formula_unit": 0.1, "magnetisation_T": 0.005, "site_moments_μB": {"Pu": [4.95, -4.9], "Te1": [0.09, -0.09], "Te2": [0.06, -0.03]}, "spin_polarisation_at_fermi_level_percent": -10, "with_spin_orbit": {"sizes_of_spin_moments_μB": {"Pu": 4.62}, "net_spin_moment_μB_per_formula_unit": 0.02}, "without_it_on_the_same_k_points": {"sizes_of_spin_moments_μB": {"Pu": 4.92}, "net_spin_moment_μB_per_formula_unit": 0.12}, "list_of_orders": [{"order": "the ground state's order (spins opposed in none of the Pu–Pu pairs at 4.38 Å, all at 7.76 Å and none at 7.84 Å)", "energy_meV_per_magnetic_atom": -16.1}, {"order": "spins opposed in none of the Pu–Pu pairs at 4.38 Å, none at 7.76 Å and all at 7.84 Å", "energy_meV_per_magnetic_atom": -14.2}, {"order": "spins opposed in all of the Pu–Pu pairs at 4.38 Å, all at 7.76 Å and none at 7.84 Å", "energy_meV_per_magnetic_atom": -10.5}, {"order": "parallel spins", "energy_meV_per_magnetic_atom": 0}]}, "structure": {"cell": {"a": 7.797, "b": 4.404, "c": 7.789, "beta": 108.97}, "sites": [["Na", "1a", 0, 0, 0], ["Na", "1f", 0, 0.5, 0.5], ["Pu", "1e", 0.5, 0.5, 0], ["Sn", "1g", 0.5, 0, 0.5], ["Te", "2m", 0.2635, 0, 0.7493], ["Te", "2n", 0.2646, 0.5, 0.2579]], "relaxed_in": "r²SCAN+rVV10", "starting_structure": "a calculated one from the Alexandria database"}, "ground_state": {"method": "r²SCAN+rVV10", "program": "dft", "energy_above_hull_meV_per_atom": 22}, "notes_on_the_results": {"notes": ["Another order lies about as low in the rougher runs, and the net moment is small, so the kind of order isn't decided.", "By their coarse meshes of k-points, the list's energies can be several meV off.", "The polarisation is averaged over about 0.1 eV, and is negative since it favours the minority spin.", "Its opposed Pu moments are equal, as in an antiferromagnet, and it counts as ferrimagnetic only because the cell that was calculated lacks the symmetry that relates their sites in the structure that is given. Spins are parallel out to 4.40 Å, and opposed in half of the Pu–Pu pairs at 7.79 Å and in none at 8.81 Å.", "This is the lowest state found from eight collinear starts. The list's distances and energies, per Pu, are from rougher runs with fewer k-points, on the structure relaxed from parallel spins. With the two compared states relaxed and with the full k-points, this state lies 8.5 meV per Pu below parallel spins. The list leaves out further states, from +9.2 up.", "In its magnetic order, a distortion shifts atoms by up to 0.02 Å, which is averaged out in the structure that is given.", "Spin–orbit coupling takes the ground state's density of states at the Fermi level from 0.38 to 0.51 per eV per atom."]}}